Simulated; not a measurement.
{"formula": "PrZn3P3", "space_group": "P6_3/mmc", "property": "infrared spectrum", "method": {"name": "r²SCAN, from the harmonic vibrations at Γ and the Born charges", "program": "our DFT code", "known_error": "In our tests of r²SCAN on 200 measured infrared and Raman lines of 41 crystals, half of the frequencies were within 1.6% and nine in ten within 7%, soft ones worst, but no intensity was compared with a measurement; none of those tests used our PAW files with 4f in the core."}, "notes": ["By symmetry, the optical modes are 2A1g + 2E1g + 4E2g, seen in Raman spectra alone; 4A2u + 4E1u, seen in infrared spectra alone; and 4B1g + 3B2u + 3E2u, seen in neither.", "Only a few kinds of bond are examined in naming a mode's motion, so it may also stretch others.", "The lines are at their harmonic, transverse frequencies, and a negative one is imaginary. Stability away from Γ wasn't calculated. Intensities are areas, averaged over directions and for a mole of the formula as it's written. A relative one has the largest as 100, and is null where symmetry forbids the line. Brackets give the direction of the field that is absorbed. Only the main shares of the kinetic energy are given.", "The remaining notes are on the crystal's structure and ground state.", "Pr is calculated as trivalent, with its 4f electrons held in the core, so their moment and levels are left out. Its PAW file is pslibrary's, regenerated with an added f projector that was set by agreement with VASP."], "caution": "The crystal's structure or ground state is in some doubt; see the notes after the results.", "structure": {"cell": {"a": 4.032, "c": 20.11}, "sites": [["Pr", "2a", 0, 0, 0], ["Zn", "2c", "1/3", "2/3", 0.25], ["Zn", "4f", "1/3", "2/3", 0.6308], ["P", "2d", "1/3", "2/3", 0.75], ["P", "4f", "1/3", "2/3", 0.0895]], "relaxed_in": "r²SCAN", "starting_structure": "a measured one from the Crystallography Open Database"}, "values": {"infrared_active_lines": 8, "strongest_line_cm-1": null}, "ground_state": {"method": "r²SCAN", "program": "our DFT code", "energy_above_hull_meV_per_atom": 0, "magnetic_order_without_4f_moments": "none"}, "notes_on_the_results": {"notes": ["In r²SCAN the gap is only 0.14 eV, under the 0.3 eV that we ask of an infrared spectrum. So the spectrum's numbers are only as calculated, and the instability is unsure too. None but the number of lines counts as a value.", "The Born charges, as means over directions and each element's atoms, are 4.26 for Pr, 2.00 for Zn and −3.42 for P. A line's dipole needn't follow from the mean Born charges, since their principal values run from 1.68 to 2.66 for Zn and from −4.27 to −2.07 for P.", "An imaginary frequency means that in r²SCAN the crystal would distort along that vibration. Moving the atoms along the vibration at 23i cm⁻¹ would lower the space group to Ama2 or Amm2, or further, depending on how its components are combined.", "The remaining notes are on the crystal's structure and ground state.", "In r²SCAN, a gap as narrow as this crystal's is often half the real one, or less."]}, "run_times": {"this_property": ["Our DFT code, r²SCAN DFPT Γ-point phonons, permittivity and Born charges with their ground state (14 atoms, 128 k-points, 1,296-point k-mesh for the field's response in a reduced basis): 9.4 min on 16 vCPUs (AMD EPYC).", "Our DFT code, r²SCAN DFPT Γ-point phonons with their ground state (14 atoms, 432 k-points): 11 min on 16 vCPUs (AMD EPYC).", "Together these used 5.4 vCPU-hours."]}}